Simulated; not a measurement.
{"material": "perovskite SrTiO₃ with 4 Ba for Sr in 8 formula units, with its cations in a quasi-random order, as a (110) film at −2% biaxial strain", "wanted": "its permittivity, soft modes and gap, as a capacitor's dielectric", "series": ["perovskite SrTiO₃ with 4 Ba for Sr in 8 formula units, with its cations in a quasi-random order, as a (hkl) film at −2% biaxial strain: the film's plane changes", "perovskite SrTiO₃ with 4 Ba for Sr in 8 formula units, with its cations in a quasi-random order, as a (110) film under biaxial strain: the strain changes", "perovskite SrTiO₃ with n times 1 Ba for Sr, with its cations in a quasi-random order, as a (110) film at −2% biaxial strain: the share changes", "perovskite SrTiO₃ with 4 M for Sr in 8 formula units, with its cations in a quasi-random order, as a (110) film at −2% biaxial strain: M changes"], "method": "Plane-wave PAW DFT in VASP 6.6.1 (a patched build, r10), at 0 K and without spin, in a neutral periodic cell, Sr₄Ba₄Ti₈O₂₄. It has a cutoff of 600 eV, mostly the GW potentials, a correction for Pulay stress, and 8 k-points, moved a quarter of a step off Γ. Its cations' order is the one in that cell whose pair correlations are nearest to a random alloy's. The learned potential PET-MAD searched for distortions from 33 shaken starts, and PBEsol relaxed its lowest minimum. As the cell repeats, its added Ba atoms form an endless network of sites under 4 Å apart. Each functional relaxed the atoms and the lattice itself, and went on downhill wherever a vibration at Γ was unstable, alone or with a strain, whose stiffness was taken from the learned potential. So only distortions with this cell's period were tried. The film is a bulk cell with no surfaces, which can stretch and shear out of its plane. Its strain is counted from the stress-free cell's lattice in the same functional, made cubic at its own volume, and is positive in tension. Force constants are by central differences: along all 117 directions in PBEsol, and along the soft and polar ones (13 in r²SCAN+rVV10 and 15 in the LDA) in the others, with PBEsol's between the rest. Optical permittivities and Born charges are by perturbation theory, which VASP doesn't have for meta-GGAs. So each permittivity that is labelled r²SCAN+rVV10 has that functional's structure and forces, but PBEsol's optical part and Born charges on that structure. For fields of 1 MV/cm, the atoms are relaxed at fixed strain under the field's forces on their zero-field Born charges, with the symmetry that the field leaves. Gaps are on a finer mesh through Γ. A hybrid's is for the r²SCAN+rVV10 structure, as PBEsol's gap there plus the hybrid's change from it on a coarse mesh. The dielectric-dependent hybrid is PBE0 with its share of exact exchange set to 1 over PBEsol's mean optical permittivity there.", "definitions": "Permittivities are relative and at fixed strain, for one domain with classical ions at 0 K, and have no part from moving walls, hopping defects or carriers. a, b and c are the conventional axes of the ideal perovskite structure, as this cell deforms them. Where it shears them, values along a, b and c are along the three perpendicular directions that lie nearest to them. A mean is a third of the trace. A numerical range is for every force constant being 0.1 eV/Å² stiffer or softer, and a permittivity is given as over a value where a direction that carries a dipole is too flat to resolve. The permittivity between two fields is the change in electric displacement over the change in field, each applied to the relaxed cell. An axis's soft mode is the lowest transverse vibration that gives at least a tenth of the ions' permittivity along it, or else the one that gives most. Where several give about a tenth, a slight change in the forces can change which that is. Even with no strain, a film's plane can split equal vibrations, and so their share. A negative frequency is an imaginary one. A polar distortion is one that allows a polarisation which the ions on their ideal sites wouldn't, and may be only a dopant's off-centring. Shifts are from the nearest ideal sites, less the anions' mean shift. Their polarisation has no part from the electrons, and includes that of the atoms that move around a dopant or vacancy, which isn't ferroelectricity. Space groups hold within 0.012 Å, and coordinations are Hoppe's effective ones. A cell's framework is the bonds of the cations on Ti's sites, up to 1.3 times each one's mean length. The cell counts as its phase while it keeps most of the ideal framework's bonds, gains few others, and keeps roughly its shape, so it may be tilted, distorted, or rebuilt around a dopant.", "known_errors": ["Against measurements, where the first method is judged by marks that were set beforehand. In these checks alone, a cell with any polar distortion counts as having a 1/ε of 0, since none of the measured crystals is ferroelectric.", "1/ε of titanates and KTaO₃ at room temperature, in r²SCAN+rVV10, PBEsol and the LDA: 5 values are off by a mean 46%, 61% and 32%, or with signs −43%, −61% and −12% (mark 20%). That misses. Scored again afterwards, with each polar cell's own permittivity: 5 values are off by a mean 36%, 42% and 32%, or with signs −33%, −41% and −12%.", "1/ε of rutile, titanates and BaZrO₃ under 50 K, in r²SCAN+rVV10, PBEsol and the LDA: 6 values are off by a mean 32%, 49% and 31%, or with signs −27%, −49% and −2.7% (mark 20%). That misses.", "1/ε between undoped oxides or their axes, in r²SCAN+rVV10, PBEsol and the LDA: 20 changes are off by 23%, 24% and 26% of their mean size (mark 50%); the sign is right in 20, 20 and 20 of 20 (mark 80%). That passes. Scored again afterwards, with each polar cell's own permittivity: 20 changes are off by 24%, 26% and 26% of their mean size; the sign is right in 20, 19 and 20 of 20.", "1/ε with doping or alloying, in rutile, perovskites and MgO, where Al in rutile has only a sign, in r²SCAN+rVV10, PBEsol and the LDA: 7 changes are off by 132%, 122% and 136% of their mean size (mark 50%); the sign is right in 8, 5 and 7 of 10 (mark 80%). That misses. Scored again afterwards, with each polar cell's own permittivity: 7 changes are off by 62%, 72% and 63% of their mean size; the sign is right in 8, 6 and 7 of 10.", "Whether a crystal, alloy or strained film is ferroelectric when cold, in r²SCAN+rVV10, PBEsol and the LDA: it's right in 17, 15 and 17 of 19 (mark 80%). That passes.", "Anatase's soft mode under strain, with no measurement on strained rutile, in r²SCAN+rVV10, PBEsol and the LDA: 3 changes are off by 113%, 121% and 62% of their mean size (mark 50%); the sign is right in 3, 3 and 3 of 3 (mark 100%). That misses.", "SrTiO₃'s permittivity between ±1 MV/cm at room temperature, from a fit that is probably extrapolated, and which of two directions in rutile a field lowers more, in r²SCAN+rVV10, PBEsol and the LDA: 1 value is off by 39%, 54% and 17%, or with signs 39%, 54% and 17% (mark 30%); the sign is right in 1, 1 and 1 of 1 (mark 100%). That misses.", "Undoped oxides' soft modes at room temperature, in r²SCAN+rVV10, PBEsol and the LDA: 11 values are off by a mean 17%, 27% and 15%, or with signs −14%, −27% and −9% (mark 15%). That misses.", "Lattice constants from rutile to RuO₂, IrO₂ and SnO₂, in r²SCAN+rVV10, PBEsol and the LDA: 6 changes are off by 10%, 17% and 16% of their mean size (mark 20%); the sign is right in 6, 6 and 6 of 6 (mark 100%). That passes.", "Undoped oxides' lattice constants at room temperature, in r²SCAN+rVV10, PBEsol and the LDA: 12 values are off by a mean 0.2%, 0.3% and 1.2%, or with signs −0.2%, −0.3% and −1.2% (mark 0.5%). That passes.", "Undoped oxides' optical permittivity, which for the first method is PBEsol's on its structure, in r²SCAN+rVV10, PBEsol and the LDA: 7 values are off by a mean 15%, 16% and 15%, or with signs 15%, 16% and 15% (mark 10%). That misses.", "Undoped oxides' gaps, mostly optical ones, in HSE06, the dielectric-dependent hybrid, r²SCAN+rVV10, PBEsol and the LDA: 18 values are off by a mean 8%, 6%, 29%, 42% and 40%, or with signs −2.6%, 3.0%, −29%, −42% and −40% (mark 10%); 11 changes are off by 38%, 20%, 38%, 48% and 43% of their mean size (mark 50%); the sign is right in 10, 11, 10, 9 and 10 of 11 (mark 80%). That passes.", "Undoped SrTiO₃ is slightly ferroelectric here in r²SCAN+rVV10 and PBEsol, but not in the LDA, so a change that undoes this can raise its permittivity. The real crystal isn't polar even when cold, because of its ions' quantum motion, which is left out here.", "A ferroelectric cell's permittivity is that of one frozen domain. So a dopant or strain that makes it more polar can lower it here, and yet raise it at room temperature, by bringing the Curie point nearer. No such permittivity has a check against measurements.", "A finer k-mesh moved a soft mode's force constant by up to 0.1 eV/Å² in rutile, anatase and SrTiO₃, which is about 3% of a permittivity of 100, and 30% of one of 1,000. Equivalent axes can differ by as much. Four cases were repeated whole on finer meshes, which moved their gaps by under 1%.", "In the first 63 repeats in Quantum ESPRESSO, with other potentials, PBEsol's 1/ε differed by a median 3%. Soft crystals differed more: KTaO₃'s permittivity was about 330 here and 2,500 there, and BaO's 109 and 75.", "A doped cell is one arrangement, and not an average over them. So the arrangement, and the cell's shape, can decide the sign of a change, and of a trend with the share.", "The learned potential slightly favours polar forms. Of the first 135 cells that were searched again from another seed, two ended lower, by 1 and 4 meV per formula unit. "], "doubts": ["Some of these results are doubtful; see the notes after them."], "static_permittivity_normal_to_the_film": {"r²SCAN+rVV10": 72.8, "PBEsol": 70.2, "LDA": 136}, "static_permittivity_along_a_b_c": {"r²SCAN+rVV10": [78.6, 78.6, 128], "PBEsol": [75.9, 75.9, 136], "LDA": [133, 133, 107]}, "mean_static_permittivity": {"r²SCAN+rVV10": 95.2, "PBEsol": 95.9, "LDA": 124}, "principal_static_permittivities": {"r²SCAN+rVV10": [72.8, 84.4, 128], "PBEsol": [70.2, 81.6, 136], "LDA": [107, 129, 136]}, "optical_permittivity_along_a_b_c": {"PBEsol on the r²SCAN+rVV10 structure": [6.1, 6.1, 6.4], "PBEsol": [6.07, 6.07, 6.38], "LDA": [6.29, 6.29, 6.5]}, "normal to the film": {"static_permittivity's_numerical_range": {"r²SCAN+rVV10": [70.7, 75.0], "PBEsol": [68.1, 72.4], "LDA": [129, 144]}, "permittivity_between_fields_of_±1_MV_per_cm": {"r²SCAN+rVV10": 355, "PBEsol": 373, "LDA": 320}, "polarisation_gained_in_each_field_uC_per_cm2": {"r²SCAN+rVV10": [57.44, 5.25], "PBEsol": [60.78, 5.16], "LDA": [48.61, 7.88]}, "energy_stored_in_each_field_J_per_cm3": {"r²SCAN+rVV10": [2.54, 2.46], "PBEsol": [2.17, 2.44], "LDA": [3.68, 3.46]}}, "soft_mode_along_a_b_c_per_cm": {"r²SCAN+rVV10": [167, 167, 113], "PBEsol": [150, 150, 104], "LDA": [97, 97, 106]}, "its_share_of_the_ions'_permittivity": {"r²SCAN+rVV10": [0.27, 0.27, 0.17], "PBEsol": [0.13, 0.13, 0.15], "LDA": [0.15, 0.15, 0.1]}, "the_cell's_lowest_and_highest_optical_vibration_per_cm": {"PBEsol": [92, 826]}, "gap_eV": {"r²SCAN+rVV10": 2.35, "PBEsol": 1.95, "LDA": 1.85, "HSE06": 3.45, "dielectric-dependent hybrid": 3.39}, "dielectric-dependent_hybrid's_share_of_exact_exchange": 0.161, "space_group": {"r²SCAN+rVV10": "Ama2, with a polar distortion", "PBEsol": "Ama2, with a polar distortion", "LDA": "Ama2, with a polar distortion"}, "a_b_c_A": {"r²SCAN+rVV10": [3.938, 3.938, 3.871], "PBEsol": [3.931, 3.931, 3.862], "LDA": [3.891, 3.891, 3.823]}, "angles_deg": {"r²SCAN+rVV10": [90.0, 90.0, 88.1], "PBEsol": [90.0, 90.0, 88.0], "LDA": [90.0, 90.0, 88.0]}, "volume_per_formula_unit_A3": {"r²SCAN+rVV10": 59.99, "PBEsol": 59.63, "LDA": 57.83}, "mean_polar_shift_of_Ti_along_a_b_c_A": {"r²SCAN+rVV10": [-0.082, -0.082, 0.0], "PBEsol": [-0.087, -0.087, 0.0], "LDA": [-0.06, -0.06, 0.0]}, "polarisation_of_the_ions'_shifts_by_formal_charges_uC_per_cm2": {"r²SCAN+rVV10": 16.5, "PBEsol": 18.0, "LDA": 12.8}, "mean_angle_at_the_anions_that_join_octahedra_deg": {"r²SCAN+rVV10": 174.6, "PBEsol": 174.1, "LDA": 175.7}, "as_a_film": {"normal_along_a_b_c": [0.71, 0.71, 0.0], "mean_stress_in_the_plane_GPa": {"r²SCAN+rVV10": -7.5, "PBEsol": -7.1, "LDA": -8.3}, "energy_over_the_stress-free_cell_meV_per_formula_unit": {"r²SCAN+rVV10": 51.6, "PBEsol": 48.7, "LDA": 57.3}}, "what_explains_them_in_r²SCAN+rVV10": {"by_element": {"Sr": {"mean_bond_A": 2.737, "shortest_bond_A": 2.679, "coordination": 11.8, "largest_shift_A": 0.1, "mean_PBEsol_born_charge_along_a_b_c_e": [2.59, 2.59, 2.58]}, "Ba": {"mean_bond_A": 2.788, "shortest_bond_A": 2.733, "coordination": 11.9, "largest_shift_A": 0.07, "mean_PBEsol_born_charge_along_a_b_c_e": [2.79, 2.79, 2.77]}, "Ti": {"mean_bond_A": 1.943, "shortest_bond_A": 1.864, "coordination": 5.7, "largest_shift_A": 0.14, "mean_PBEsol_born_charge_along_a_b_c_e": [6.64, 6.64, 7.23]}, "O": {"largest_shift_A": 0.05, "mean_PBEsol_born_charge_along_a_b_c_e": [-3.11, -3.11, -3.3]}}, "framework's_bonds": {"ideal": 48, "lost": 0, "new": 0}, "valence_edge": {"over_the_mean_potential_at_the_oxygen_cores_eV": 122.19, "elements'_shares": {"O": 0.99}}, "conduction_edge": {"over_the_mean_potential_at_the_oxygen_cores_eV": 124.53, "elements'_shares": {"Ti": 0.93}}}, "changes": {"from": "perovskite SrTiO₃ with 4 Ba for Sr in 8 formula units, with its cations in a quasi-random order, as a (110) film at 0% biaxial strain", "1000 over the static permittivity normal to the film": {"r²SCAN+rVV10": 1.4, "PBEsol": 2.6, "LDA": 1.9, "methods_agree_on_the_sign": "yes"}, "1000 over the mean static permittivity": {"r²SCAN+rVV10": 1.0, "PBEsol": 1.2, "LDA": 3.7, "methods_agree_on_the_sign": "yes"}, "the permittivity between fields of ±1 MV/cm normal to the film": {"r²SCAN+rVV10": 23.0, "PBEsol": 32.0, "LDA": 27.0, "methods_agree_on_the_sign": "yes"}, "the gap, in eV": {"r²SCAN+rVV10": -0.17, "PBEsol": -0.17, "LDA": -0.1, "HSE06": -0.18, "dielectric-dependent hybrid": -0.2, "methods_agree_on_the_sign": "yes"}}, "r²SCAN+rVV10_structure": {"cell_A": [[7.874, 0.132, 0.0], [0.132, 7.874, 0.0], [0.0, 0.0, 7.742]], "fractional_positions": {"Sr": "0.9960 0.9956 0.0000; 0.9956 0.9960 0.5000; 0.9954 0.4943 0.5000; 0.4943 0.9954 0.0000", "Ba": "0.9982 0.4979 0.0000; 0.4979 0.9982 0.5000; 0.4975 0.4976 0.0000; 0.4976 0.4975 0.5000", "Ti": "0.2414 0.2414 0.2500; 0.2414 0.2414 0.7500; 0.2398 0.7465 0.2505; 0.2398 0.7465 0.7495; 0.7465 0.2398 0.2495; 0.7465 0.2398 0.7505; 0.7451 0.7451 0.2500; 0.7451 0.7451 0.7500", "O": "0.2519 0.2487 0.0000; 0.0031 0.2489 0.2533; 0.2489 0.0031 0.2467; 0.2487 0.2519 0.5000; 0.0031 0.2489 0.7467; 0.2489 0.0031 0.7533; 0.2500 0.7583 0.0000; 0.0031 0.7579 0.2517; 0.2474 0.5044 0.2532; 0.2485 0.7582 0.5000; 0.0031 0.7579 0.7483; 0.2474 0.5044 0.7468; 0.7582 0.2485 0.0000; 0.5044 0.2474 0.2468; 0.7579 0.0031 0.2483; 0.7583 0.2500 0.5000; 0.5044 0.2474 0.7532; 0.7579 0.0031 0.7517; 0.7551 0.7592 0.0000; 0.5046 0.7566 0.2465; 0.7566 0.5046 0.2535; 0.7592 0.7551 0.5000; 0.5046 0.7566 0.7535; 0.7566 0.5046 0.7465"}}, "notes_on_the_results": {"doubts": ["The dopants have one of several orientations to the film, the same at every strain. In the stress-free cell, PBEsol's permittivity is 101 normal to this plane, and 86.8 to 154 over the planes that are equivalent without dopants or distortions.", "In r²SCAN+rVV10, PBEsol and the LDA a field of 1 MV/cm seems to switch the cell to another polarisation or form, which may even lie slightly lower, so the permittivity between the fields includes that jump, and may not be reversible.", "In r²SCAN+rVV10, PBEsol and the LDA the cell is polar, so its permittivity may be a frozen ferroelectric's, and far from that at room temperature."]}, "run_times": ["a search with the learned potential PET-MAD, 2 runs (40 atoms): 131 to 214 s each on 16 vCPUs (AMD EPYC, Intel Xeon).", "PBEsol relaxation in VASP, 5 runs (40 atoms): 254 to 583 s each on 32 vCPUs (AMD EPYC, Intel Xeon).", "PBEsol forces on displaced atoms in VASP, 11 runs (40 atoms): 1,322 to 3,029 s each on 32 vCPUs (AMD EPYC, Intel Xeon).", "r²SCAN+rVV10 relaxation in VASP, 2 runs (40 atoms): 938 to 1,795 s each on 32 vCPUs (AMD EPYC, Intel Xeon).", "PBEsol permittivity and Born charges by perturbation theory in VASP, 3 runs (40 atoms): 2,346 to 9,517 s each on 32 vCPUs (AMD EPYC, Intel Xeon).", "r²SCAN+rVV10 forces on displaced atoms in VASP, 10 runs (40 atoms): 787 to 2,103 s each on 32 vCPUs (AMD EPYC, Intel Xeon).", "r²SCAN+rVV10 relaxation under constant forces in VASP, 6 runs (40 atoms): 1,068 to 1,847 s each on 32 vCPUs (AMD EPYC, Intel Xeon).", "r²SCAN+rVV10 levels on a fine mesh in VASP (40 atoms): 888 s on 32 vCPUs (AMD EPYC).", "PBEsol relaxation under constant forces in VASP, 3 runs (40 atoms): 396 to 1,239 s each on 32 vCPUs (AMD EPYC, Intel Xeon).", "PBEsol levels on a fine mesh in VASP, 3 runs (40 atoms): 730 to 799 s each on 32 vCPUs (AMD EPYC).", "LDA relaxation in VASP, 2 runs (40 atoms): 822 to 1,263 s each on 32 vCPUs (AMD EPYC).", "LDA forces on displaced atoms in VASP, 3 runs (40 atoms): 337 to 1,559 s each on 32 vCPUs (AMD EPYC, Intel Xeon).", "LDA permittivity and Born charges by perturbation theory in VASP (40 atoms): 2,808 s on 32 vCPUs (Intel Xeon).", "LDA relaxation under constant forces in VASP, 2 runs (40 atoms): 483 to 908 s each on 32 vCPUs (AMD EPYC).", "LDA levels on a fine mesh in VASP (40 atoms): 301 s on 32 vCPUs (Intel Xeon).", "HSE06 single point in VASP, 2 runs (40 atoms): 1,216 to 1,325 s each on 32 vCPUs (AMD EPYC).", "dielectric-dependent hybrid single point in VASP (40 atoms): 893 s on 32 vCPUs (Intel Xeon)."]}